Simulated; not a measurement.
{"formula": "KBaAsO4", "space_group": "Pnma", "property": "lattice thermal conductivity", "of": {"temperature_K": 600}, "method": {"name": "the phonons' Boltzmann equation by relaxation times, with three-phonon and isotope scattering, and wave-like tunnelling between branches, on forces from r²SCAN", "program": "The DFT code and phono3py 4.13, with our own scripts for the force constants", "known_error": "In our tests near 300 K, some in PBEsol, crystals that were too anharmonic for this method or had imaginary modes came out at 0.3 to 4 times the measured value."}, "notes": ["The crystal is taken as perfectly ordered, and any mixing of its elements on one kind of site, as in a solid solution, would usually lower the conductivity, and greatly if their masses differ widely.", "An element's sites are numbered in the order in which the structure lists them.", "Wavevectors q are in the reciprocal axes of the conventional cell.", "The remaining notes are on the crystal's structure and ground state.", "The gap in r²SCAN is typically 20 to 30% too narrow, by our tests."], "caution": "Some of these results are doubtful; see the notes after them.", "values": {"conductivity_W_per_m_K": null}, "structure": {"cell": {"a": 7.787, "b": 5.875, "c": 10.334}, "sites": [["K", "4c", 0.1635, 0.25, 0.0796], ["Ba", "4c", 0.4947, 0.25, 0.8021], ["As", "4c", 0.229, 0.25, 0.4184], ["O", "4c", 0.0116, 0.25, 0.4224], ["O", "4c", 0.3087, 0.25, 0.5716], ["O", "8d", 0.2022, 0.5131, 0.8413]], "relaxed_in": "r²SCAN", "starting_structure": "a calculated one from the Materials Project"}, "ground_state": {"method": "r²SCAN", "program": "dft", "energy_above_hull_meV_per_atom": 0, "magnetic_order": "none"}, "notes_on_the_results": {"notes": ["The conductivity isn't settled, since the fitted force constants give imaginary phonons, among them one of 11i cm⁻¹ at Γ, moving the atoms mostly along b, with 49% of its kinetic energy on O (35% on O1 and 14% on O3), 33% on Ba and 10% on As, so the crystal may be unstable at 0 K in this method, though the error from the fit or the k-points can be as large in a soft mode.", "With the imaginary modes simply left out, phono3py gives 0.71 W/(m K) at 600 K, as a mean over directions, with principal values from 0.59 to 0.86. That is by relaxation times and tunnelling, and without four-phonon scattering. It may be far off, and counts as no value. In our test in DFT, five real crystals with modes of up to 110i cm⁻¹ came out at 0.3 to 1.9 times their measured conductivities.", "Its harmonic spectrum, by frozen waves, leaves it unsettled whether any mode is imaginary. The lowest came out at 11i cm⁻¹ at q = (1/5, 0, 0)."]}, "run_times": {"this_property": ["Drawing of randomly displaced supercells: 2 s on 4 vCPUs (AMD EPYC).", "r²SCAN single point, 50 runs: from 9 s (84 atoms, 3 k-points) to 43 s (140 atoms, 6 k-points) on 16 vCPUs (AMD EPYC), summing to 16 min.", "r²SCAN single point, 4 runs (84 atoms, 2 k-points): 24 to 25 s each on 4 vCPUs (AMD EPYC), summing to 97 s.", "r²SCAN DFPT permittivity and Born charges with their ground state (28 atoms, 24 k-points, further k-points of its own for the field's response): 25 s on 16 vCPUs (AMD EPYC).", "phono3py, harmonic phonons, after a fit of force constants to given forces (28 atoms, 175 q-points): 2.0 min on 16 vCPUs (Intel Xeon).", "phono3py, phonon Boltzmann transport by relaxation times with three-phonon scattering, after a fit of force constants to given forces (28 atoms, 175 q-points): 2.5 min on 16 vCPUs (AMD EPYC).", "Together these used 5.6 vCPU-hours."]}}